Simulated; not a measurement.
{"formula": "Cs2Pu2F7", "space_group": "Cmmm", "property": "relaxed structure and formation energy", "method": {"name": "r²SCAN", "program": "dft", "known_error": "On compounds of Pa to Cm in our tests, with or without rVV10, it missed over 50 measured formation enthalpies by 0.07 to 0.08 eV per atom and 147 volumes by 2.2% on average."}, "notes": ["A learned potential took the relaxation's first steps, and DFT finished it. No distortion of lower symmetry was looked for, except any that an order of spins or orbitals brings, so the crystal may be unstable against one.", "The values with spin–orbit coupling rest on a further run, with no atom moved and the spins started along c. All the others leave it out. With Pa to Cm we haven't tested the coupling's effect on the formation energy against measurement, and it can differ much between functionals and between programs.", "The hull is built from a list of measured and predicted phases of these elements, in the same method. Most of those were relaxed by a learned potential and then loosely by DFT, which in a few left the potential's cell as it was.", "In our tests the cohesive energies of Th to Cm missed by up to 1 eV per atom.", "The density takes Pu's mass number as 244.", "The states at the Fermi level are averaged over about 0.1 eV.", "A label such as F1 counts that element's sites, in the structure's order.", "The formation energy is relative to bcc Cs, distorted δ-Pu (not its usual form, antiferromagnetic in r²SCAN, unlike the real metal) and F₂ molecules.", "Our list of phases has no other structure of this formula, so none was compared.", "A partly filled 5f shell has several states in r²SCAN, and a calculation can end in one that is up to 0.1 eV per atom above the lowest, with another gap and another ranking of the magnetic orders. In our tests, r²SCAN's volumes for metals with moments on plutonium ran from 6% too small to 10% too large.", "The moments on plutonium are the spins alone, without the orbital moment, which opposes the spin and is usually as large or larger. The real moments on plutonium, and their order, may be quite different, and in many such metals they vanish. With five 5f electrons plutonium's real moment is about 1 μB at most, and with six it is zero, so a larger spin here doesn't mean a larger real moment.", "Plutonium has no stable isotope, so this crystal is radioactive.", "DFT can miss strong correlation in the 5f bands of plutonium, so the real states at the Fermi level may be quite different.", "Without a U, r²SCAN can turn an insulating oxide or halide with moments into a metal.", "r²SCAN can give a metal moments that are too large, or that the real one lacks, and can choose the wrong order."], "caution": "Some of these results are doubtful; see the notes after them.", "structure": {"cell": {"a": 7.949, "b": 8.779, "c": 6.764}, "sites": [["Cs", "4g", 0.2615, 0, 0], ["Pu", "4j", 0, 0.2249, 0.5], ["F", "2c", 0.5, 0, 0.5], ["F", "4k", 0, 0, 0.2921], ["F", "8m", 0.25, 0.25, 0.2953]], "relaxed_in": "r²SCAN", "before_relaxation": {"source": "a calculated one from the Alexandria database", "space_group": "Cmmm", "cell": {"a": 7.976, "b": 8.841, "c": 6.843}, "sites": [["Cs", "4g", 0.2605, 0, 0], ["Pu", "4j", 0, 0.2253, 0.5], ["F", "2c", 0.5, 0, 0.5], ["F", "4k", 0, 0, 0.2952], ["F", "8m", 0.25, 0.25, 0.2944]]}}, "values": {"formation_energy_eV_per_atom": -3.559, "energy_above_hull_meV_per_atom": 51, "cohesive_energy_eV_per_atom": 4.83, "band_gap_eV": 0.0, "states_at_fermi_level_per_eV_per_atom": 0.62, "unenhanced_sommerfeld_coefficient_mJ_per_K2_per_mol_of_atoms": 1.47, "density_g_per_cm3": 6.24, "volume_Å3_per_atom": 21.46, "magnetic_order": "ferromagnetic", "kind_of_order_is_decided_in_this_method": false, "net_moment_μB_per_formula_unit": 10.99, "formation_energy_with_spin_orbit_eV_per_atom": -3.517, "band_gap_with_spin_orbit_eV": 0.0, "states_at_fermi_level_with_spin_orbit_per_eV_per_atom": 0.69, "dimensions_of_bonding": 3, "is_polar": false, "nearest_neighbours_Å": {"Pu–F": 2.42, "Cs–F": 2.87}, "neighbours": {"Cs": "6 F (2 at 2.87 and 4 at 2.97 Å) [2 more F at 3.88 Å]", "Pu": "7 F (3 at 2.42 and 4 at 2.43 Å)", "F1": "2 Pu at 2.42 Å (180° apart)", "F2": "2 Pu at 2.42 Å (109° apart) and 2 Cs at 2.87 Å", "F3": "2 Pu at 2.43 Å (111° apart) and 2 Cs at 2.97 Å"}, "shortest_distances_of_other_pairs_Å": {"Cs–Cs": 3.79, "Pu–Pu": 3.95}, "lowest_mixture_of_other_formulas": [{"formula": "Cs2PuF5", "space_group": "Pnma", "share_of_atoms": 0.727, "formation_energy_eV_per_atom": -3.565, "structure_is_from": "Alexandria"}, {"formula": "PuF3", "space_group": "P6_3cm", "share_of_atoms": 0.242, "formation_energy_eV_per_atom": -4.194, "structure_is_by_analogy": true}, {"formula": "Pu", "space_group": "C2/m", "share_of_atoms": 0.03, "formation_energy_eV_per_atom": -0.025, "lies_below_the_elements_reference": true, "structure_is_from": "the Materials Project"}], "energy_above_that_mixture_meV_per_atom": 51}, "notes_on_the_results": {"notes": ["Through its 7 F, Pu shares edges with 3 Pu, and a corner with 1 Pu. That count leaves out Cs.", "The magnetic order is undecided, since the lowest states are too close to rank with confidence."]}, "run_times": {"relaxation_and_ground_state": ["The learned potential PET-OMat, first guess at the structure, which DFT may not use (11 atoms): 8 s on 4 vCPUs (AMD EPYC).", "r²SCAN single point, 4 runs (11 atoms, spin-polarised): from 35 s (36 k-points) to 63 s (128 k-points, light settings) on 4 vCPUs (Intel Xeon), summing to 3.1 min.", "r²SCAN single point, 12 runs (spin-polarised): from 16 s (22 atoms, 64 k-points, light settings) to 49 s (22 atoms, 196 k-points) on 16 vCPUs (Intel Xeon), summing to 5.2 min.", "r²SCAN relaxation (11 atoms, 192 k-points, spin-polarised, 5 steps): 70 s on 16 vCPUs (Intel Xeon).", "r²SCAN single point with band energies, 2 runs (11 atoms, 392 k-points, spin-polarised): 49 s (bands at 15 k-points) and 73 s (bands at 188 k-points) on 16 vCPUs (Intel Xeon).", "r²SCAN single point with density of states (11 atoms, 108 k-points, 864-point k-mesh for the density of states, spin-polarised): 34 s on 16 vCPUs (Intel Xeon).", "r²SCAN+SOC single point with density of states (11 atoms, 108 k-points, 864-point k-mesh for the density of states): 2.2 min on 16 vCPUs (AMD EPYC).", "Together these used 3.2 vCPU-hours."]}}